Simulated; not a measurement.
{"formula": "Cu2ZnGeTe4", "space_group": "I-4", "property": "relaxed structure and formation energy", "method": {"name": "r²SCAN+rVV10", "program": "dft", "known_error": "On compounds with a large volume per atom in our tests, it missed measured formation enthalpies by 0.06 eV per atom and volumes by 1.7% on average. Its competing phases and elements may have used one too. Put on one zero, their energies agreed within 0.13 meV per atom in nine of ten, but about one magnetic run in fifty ended in another state."}, "notes": ["A learned potential took the relaxation's first steps, and DFT finished it. No distortion of lower symmetry was looked for, except any that an order of spins or orbitals brings, so the crystal may be unstable against one.", "The values with spin–orbit coupling rest on a further run, with no atom moved. All the others leave it out.", "The hull is built from a list of measured and predicted phases of these elements, in the same method. Most of those were relaxed by a learned potential and then loosely by DFT, which in a few left the potential's cell as it was.", "In our tests the cohesive energies of 22 transition metals missed by 0.4 eV per atom on average, and a compound carries its elements' errors in proportion.", "A label such as Cu1 counts that element's sites, in the structure's order.", "The formation energy is relative to fcc Cu, hcp Zn, diamond Ge and trigonal Te.", "r²SCAN+rVV10 puts Cu's and Ag's filled d levels too high, so such a compound's gap is typically 0.6 to 1.1 eV too narrow, and can close."], "caution": "Some of these results are doubtful; see the notes after them.", "structure": {"cell": {"a": 5.991, "c": 11.923}, "sites": [["Cu", "2a", 0, 0, 0], ["Cu", "2c", 0, 0.5, 0.25], ["Zn", "2b", 0, 0, 0.5], ["Ge", "2d", 0, 0.5, 0.75], ["Te", "8g", 0.239, 0.2491, 0.1236]], "relaxed_in": "r²SCAN+rVV10", "before_relaxation": {"source": "a calculated one from the Materials Project", "space_group": "I-4", "cell": {"a": 6.124, "c": 12.177}, "sites": [["Cu", "2a", 0, 0, 0], ["Cu", "2c", 0, 0.5, 0.25], ["Zn", "2b", 0, 0, 0.5], ["Ge", "2d", 0, 0.5, 0.75], ["Te", "8g", 0.2395, 0.2508, 0.1237]]}}, "values": {"formation_energy_eV_per_atom": -0.207, "energy_above_hull_meV_per_atom": 11, "cohesive_energy_eV_per_atom": 3.21, "band_gap_eV": 0.0, "states_at_fermi_level_per_eV_per_atom": 0.013, "unenhanced_sommerfeld_coefficient_mJ_per_K2_per_mol_of_atoms": 0.03, "density_g_per_cm3": 6.02, "volume_Å3_per_atom": 26.75, "magnetic_order": "none", "formation_energy_with_spin_orbit_eV_per_atom": -0.2, "band_gap_with_spin_orbit_eV": 0.0, "states_at_fermi_level_with_spin_orbit_per_eV_per_atom": 0.02, "dimensions_of_bonding": 3, "is_polar": false, "nearest_neighbours_Å": {"Cu–Te": 2.54, "Zn–Te": 2.62, "Ge–Te": 2.64}, "neighbours": {"Cu1": "4 Te at 2.54 Å [CuTe₄ tetrahedron]", "Cu2": "4 Te at 2.57 Å [CuTe₄ tetrahedron]", "Zn": "4 Te at 2.62 Å [ZnTe₄ tetrahedron]", "Ge": "4 Te at 2.64 Å [GeTe₄ tetrahedron]", "Te": "2 Cu at 2.54 and 2.57 Å, 1 Zn at 2.62 Å and 1 Ge at 2.64 Å"}, "lowest_mixture_of_other_formulas": [{"formula": "Cu3GeTe4", "space_group": "I-42m", "share_of_atoms": 0.667, "formation_energy_eV_per_atom": -0.117, "structure_is_by_analogy": true}, {"formula": "ZnTe", "space_group": "F-43m", "share_of_atoms": 0.25, "formation_energy_eV_per_atom": -0.534, "structure_is_from": "the Materials Project"}, {"formula": "GeTe", "space_group": "R-3m", "share_of_atoms": 0.083, "formation_energy_eV_per_atom": -0.069, "structure_is_from": "Alexandria"}], "energy_above_that_mixture_meV_per_atom": 11}, "measured": ["Measured on Cu2ZnGeTe4 (stannite, I-42m): density 6.067 g/cm³ (300 K, X-ray)."], "notes_on_the_results": {"notes": ["The states at the Fermi level are averaged over about 0.1 eV. The mesh of k-points doesn't resolve so few, so they and the Sommerfeld coefficient are only rough.", "Through its 4 Te, each Cu shares corners with 4 Cu (Cu–Te–Cu 112°), 4 Zn and 4 Ge. Through its 4 Te, Zn shares corners with 8 Cu and 4 Ge. Through its 4 Te, Ge shares corners with 8 Cu and 4 Zn.", "Another structure of this formula, one from the Materials Project in space group I-42m, lies 3 meV per atom above the crystal, which counts as a tie, and has nearly the same volume.", "The relaxed crystal is itself among the listed phases, one from the Materials Project, and the Materials Project or the COD lists a sample in its space group.", "No lower state came from starting with parallel spins.", "Any gap is under 0.05 eV, as the valence and conduction bands touch or nearly do.", "With spin–orbit coupling it has no gap, as the valence and conduction bands overlap by at least 0.11 eV."]}, "run_times": {"relaxation_and_ground_state": ["r²SCAN+rVV10 single point, 5 runs (8 atoms): from 10 s (144 k-points, light settings) to 19 s (256 k-points) on 4 vCPUs (AMD EPYC), summing to 79 s.", "r²SCAN+rVV10 single point (8 atoms, 432 k-points): 10 s on 16 vCPUs (AMD EPYC).", "r²SCAN+rVV10 relaxation (8 atoms, 200 k-points, 5 steps): 10 s on 16 vCPUs (AMD EPYC).", "r²SCAN+rVV10 single point with band energies, 2 runs (8 atoms, 200 k-points): 15 s (bands at 162 k-points) and 30 s (bands at 476 k-points) on 16 vCPUs (AMD EPYC).", "r²SCAN+rVV10 single point with band energies (8 atoms, 200 k-points, bands at 8 k-points): 18 s on 4 vCPUs (AMD EPYC).", "r²SCAN+rVV10 single point with density of states (8 atoms, 5×5×5 k-mesh, 10×10×10 k-mesh for the density of states): 18 s on 16 vCPUs (AMD EPYC).", "r²SCAN+rVV10+SOC single point with density of states (8 atoms, 5×5×5 k-mesh, 10×10×10 k-mesh for the density of states): 77 s on 16 vCPUs (AMD EPYC).", "r²SCAN+rVV10+SOC single point with band energies (8 atoms, 5×5×5 k-mesh, bands at 8 k-points): 17 s on 16 vCPUs (AMD EPYC).", "Together these used 54 vCPU-minutes."]}}